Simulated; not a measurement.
{"formula": "NaTl2InCl6", "space_group": "I4/m", "property": "orbital make-up of the electronic states", "method": {"name": "r²SCAN+rVV10, with Löwdin's projections of the states", "program": "our DFT code", "known_error": "In our tests on 61 crystals, our DFT code and VASP agreed within 0.05 eV on a centre and 1 point on a share nine times in ten, but another choice of orbitals often changes a share by 10 to 60% of itself, and typically moves a centre by 0.1 eV, or by 0.3 for an early metal's d and 0.7 for a metal's p."}, "notes": ["Our DFT code projects the states on free atoms' orbitals, made orthogonal by Löwdin's method, and our own script averages over energy, so counts and shares are approximate.", "A shell's centre is the mean energy of the middle 80% of its filled states, over all its element's atoms, and its marks are the means around their 10% and 90% points. Its count includes its share of the bonds, so a formally empty shell has one too.", "Energies are from the valence-band top, and states are counted down to −17 eV. A shell may have gaps between its marks, so its centre is a mean and needn't be a level. Weight in a distant band can pull a mark far out, and the centre too.", "The shares of the highest filled and the lowest empty state are means over any states that are degenerate with them. Those within 0.3 eV can differ, since a flatter band nearby can outweigh that state.", "The rest of the states lies in shells that aren't named, such as most elements' outer s, or in no orbital, as between the atoms. Most metals' empty p shells aren't projected on, so their neighbours' counts and shares take in part of that weight.", "These states are calculated without spin–orbit coupling, which would split In 5p and Tl 6p.", "The remaining notes are on the crystal's structure and ground state.", "Without spin–orbit coupling, the gap in r²SCAN+rVV10 of a halide of Tl or Pb is typically about 10% too narrow."], "values": {"filled_shells": {"Tl 6s": {"electrons_per_atom": 2.0, "centre_eV": -2.55, "lower_mark_eV": -3.7, "upper_mark_eV": -0.1}, "Tl 6p": {"electrons_per_atom": 0.6, "centre_eV": null, "lower_mark_eV": null, "upper_mark_eV": -0.9}, "In 5s": {"electrons_per_atom": 0.8, "centre_eV": -6.26, "lower_mark_eV": -14.2, "upper_mark_eV": -4.6}, "In 5p": {"electrons_per_atom": 1.4, "centre_eV": null, "lower_mark_eV": null, "upper_mark_eV": -2.5}, "Cl 3p": {"electrons_per_atom": 5.5, "centre_eV": -1.38, "lower_mark_eV": -3.3, "upper_mark_eV": -0.4}}, "shares_within_0.3_eV_of_the_valence_band_top_percent": {"Cl 3p": 73, "Tl 6s": 26, "the rest": 1}, "shares_within_0.3_eV_of_the_conduction_band_bottom_percent": {"In 5s": 48, "Cl 3p": 28, "Tl 6s": 1, "the rest": 23}, "shares_of_the_highest_filled_state_percent": {"Cl 3p": 71, "Tl 6s": 28}, "shares_of_the_lowest_empty_state_percent": {"In 5s": 47, "Cl 3p": 25, "Tl 6s": 2, "the rest": 26}}, "structure": {"cell": {"a": 7.118, "c": 10.543}, "sites": [["Na", "2a", 0, 0, 0], ["Tl", "4d", 0, 0.5, 0.25], ["In", "2b", 0, 0, 0.5], ["Cl", "4e", 0, 0, 0.26], ["Cl", "8h", 0.1982, 0.319, 0]], "relaxed_in": "r²SCAN+rVV10", "starting_structure": "a calculated one from the Open Quantum Materials Database"}, "ground_state": {"method": "r²SCAN+rVV10", "program": "our DFT code", "energy_above_hull_meV_per_atom": 5, "magnetic_order": "none"}, "notes_on_the_results": {"notes": ["Part of Tl 6p lies far down, among the s bands, which pull its lower mark down to −14.0 eV, and can pull its centre too, which comes out at −3.72 eV, so neither is given as a value.", "Part of In 5p lies far down, among the s bands, which pull its lower mark down to −13.8 eV, and can pull its centre too, which comes out at −7.22 eV, so neither is given as a value.", "The remaining notes are on the crystal's structure and ground state.", "The crystal lies 5 meV per atom above another structure of this formula, one from Alexandria in space group P2_1/c."]}, "run_times": {"this_property": ["Our DFT code, r²SCAN+rVV10 single point with density of states (10 atoms, 5×5×5 k-mesh, 11×11×11 k-mesh for the density of states): 32 s on 16 vCPUs (Intel Xeon)."]}}